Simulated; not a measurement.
{"formula": "RbLiPbI4", "space_group": "P2_1/m", "property": "electric field gradients and quadrupole couplings", "method": {"name": "r²SCAN+rVV10", "program": "dft", "known_error": "In our tests on 74 crystals, 83 quadrupole couplings of various elements lay typically 10% from the measured ones, and within 25% four times in five, though small ones can be far off."}, "notes": ["The gradients are for atoms at rest. Vzz is the tensor's principal value of largest size. A coupling is the size of eQVzz/h, for the isotope's tabulated quadrupole moment Q (Stone, IAEA, INDC(NDS)-0833, 2021). A site's number counts its element's sites in the structure's order.", "Spin–orbit coupling is left out, which can move the gradients at and beside Pb and I. In our tests it moved some heavy elements' by next to nothing, and Bi's in Bi₂Se₃ by over half.", "We haven't compared a gradient at Pb with measurement, so the known error doesn't cover it.", "The remaining notes are on the crystal's structure and ground state.", "Without spin–orbit coupling, the gap in r²SCAN+rVV10 of a halide of Tl or Pb is typically about 10% too narrow.", "With spin–orbit coupling a gap in r²SCAN+rVV10 is usually too narrow, so it needn't be nearer the real one than the gap without."], "values": {"sites": {"Rb": {"Vzz_1e21_V_per_m2": -2.4, "asymmetry": 0.31, "isotope": "87Rb", "quadrupole_coupling_size_MHz": 7.76, "highest_NQR_line_MHz": 3.94}, "Li": {"Vzz_1e21_V_per_m2": -0.014, "asymmetry": 0.78, "isotope": "7Li", "quadrupole_coupling_size_MHz": 0.014, "highest_NQR_line_MHz": 0.007}, "Pb": {"Vzz_1e21_V_per_m2": 18.4, "asymmetry": 0.66}, "I1": {"Vzz_1e21_V_per_m2": 16.7, "asymmetry": 0.39, "Vzz_axis": "at 80° to its shortest bond (to Li)", "isotope": "127I", "quadrupole_coupling_size_MHz": 279, "highest_NQR_line_MHz": 81.3}, "I2": {"Vzz_1e21_V_per_m2": 17.2, "asymmetry": 0.57, "Vzz_axis": "at 80° to its shortest bond (to Li)", "isotope": "127I", "quadrupole_coupling_size_MHz": 286, "highest_NQR_line_MHz": 81.2}, "I3": {"Vzz_1e21_V_per_m2": -14.0, "asymmetry": 0.31, "Vzz_axis": "towards a neighbouring Li", "isotope": "127I", "quadrupole_coupling_size_MHz": 233, "highest_NQR_line_MHz": 68.5}}}, "structure": {"cell": {"a": 7.458, "b": 7.98, "c": 9.762, "beta": 109.1}, "sites": [["Rb", "2e", 0.2265, 0.25, 0.0538], ["Li", "2e", 0.7747, 0.25, 0.6813], ["Pb", "2e", 0.2293, 0.25, 0.5566], ["I", "2e", 0.5486, 0.25, 0.4071], ["I", "2e", 0.5737, 0.25, 0.8639], ["I", "4f", 0.0233, 0.5082, 0.7236]], "relaxed_in": "r²SCAN+rVV10", "starting_structure": "a calculated one from the Alexandria database"}, "ground_state": {"method": "r²SCAN+rVV10", "program": "dft", "energy_above_hull_meV_per_atom": 45, "magnetic_order": "none"}, "notes_on_the_results": {"notes": ["By Löwdin's projections, I1's p orbital along the axis of Vzz holds 1.72 electrons, and the two across it 1.90 each on average; I2's p orbital along the axis of Vzz holds 1.74 electrons, and the two across it 1.91 each on average; I3's p orbital along the axis of Vzz holds 1.90 electrons, and the two across it 1.79 each on average. These counts move charge from anions to cations, so they compare only between sites with like neighbours, and to about 0.03 electron. In our tests an imbalance of under 0.2 electron followed the gradient poorly."]}, "run_times": {"this_property": ["r²SCAN+rVV10 single point with electric field gradients (14 atoms, 72 k-points): 18 s on 16 vCPUs (Intel Xeon).", "r²SCAN+rVV10 single point (14 atoms, 72 k-points): 25 s on 16 vCPUs (Intel Xeon).", "Together these used 11 vCPU-minutes."]}}